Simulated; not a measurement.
{"formula": "TlAg3VSe4", "space_group": "P-43m", "property": "relaxed structure and formation energy", "method": {"name": "r²SCAN+rVV10", "program": "our DFT code"}, "notes": ["A learned potential took the relaxation's first steps, and DFT finished it. No distortion of lower symmetry was looked for, except any that an order of spins or orbitals brings, so the crystal may be unstable against one.", "The values with spin–orbit coupling rest on a further run, with no atom moved and the spins started along c. All the others leave it out. In our tests on six compounds, our DFT code and VASP differed by 0.01 eV per atom on average in the coupling's effect on the formation energy.", "The hull is built from a list of measured and predicted phases of these elements, in the same method. Most of those were relaxed by a learned potential and then loosely by DFT, which in a few left the potential's cell as it was.", "In our tests the cohesive energies of 22 transition metals missed by 0.4 eV per atom on average, and a compound carries its elements' errors in proportion.", "Without spin–orbit coupling, which lowers free atoms of Tl, Pb, Bi and Po, the cohesive energy is too high.", "Our list of phases has no other structure of this formula, so none was compared.", "r²SCAN+rVV10 can give a metal moments that are too large, or that the real one lacks, and can choose the wrong order."], "caution": "Some of these results are doubtful; see the notes after them.", "structure": {"cell": {"a": 6.303}, "sites": [["Tl", "1a", 0, 0, 0], ["Ag", "3c", 0, 0.5, 0.5], ["V", "1b", 0.5, 0.5, 0.5], ["Se", "4e", 0.2809, 0.2809, 0.2809]], "relaxed_in": "r²SCAN+rVV10", "before_relaxation": {"source": "a calculated one from the Open Quantum Materials Database", "space_group": "P-43m", "cell": {"a": 6.346}, "sites": [["Tl", "1a", 0, 0, 0], ["Ag", "3c", 0, 0.5, 0.5], ["V", "1b", 0.5, 0.5, 0.5], ["Se", "4e", 0.2814, 0.2814, 0.2814]]}}, "values": {"formation_energy_eV_per_atom": -0.336, "energy_above_hull_meV_per_atom": 106, "cohesive_energy_eV_per_atom": 3.4, "band_gap_eV": 0.0, "states_at_fermi_level_per_eV_per_atom": 0.19, "unenhanced_sommerfeld_coefficient_mJ_per_K2_per_mol_of_atoms": 0.45, "density_g_per_cm3": 5.93, "volume_Å3_per_atom": 27.82, "magnetic_order": "antiferromagnetic", "kind_of_order_is_decided_in_this_method": false, "net_moment_μB_per_formula_unit": 0.0, "formation_energy_with_spin_orbit_eV_per_atom": -0.318, "band_gap_with_spin_orbit_eV": 0.0, "states_at_fermi_level_with_spin_orbit_per_eV_per_atom": 0.22, "dimensions_of_bonding": 3, "is_polar": false, "nearest_neighbours_Å": {"V–Se": 2.39, "Ag–Se": 2.64, "Tl–Se": 3.07}, "neighbours": {"Tl": "4 Se at 3.07 Å [TlSe₄ tetrahedron]", "Ag": "4 Se at 2.64 Å and 2 V at 3.15 Å [AgSe₄ tetrahedron, angles 96 to 117°]", "V": "4 Se at 2.39 Å and 6 Ag at 3.15 Å [VSe₄ tetrahedron]", "Se": "1 V at 2.39 Å, 3 Ag at 2.64 Å and 1 Tl at 3.07 Å"}, "lowest_mixture_of_other_formulas": [{"formula": "Ag2Se", "space_group": "P2_12_12_1", "share_of_atoms": 0.444, "formation_energy_eV_per_atom": -0.125, "structure_is_from": "the Materials Project"}, {"formula": "Tl2AgVSe4", "space_group": "C2/c", "share_of_atoms": 0.296, "formation_energy_eV_per_atom": -0.559, "structure_is_by_analogy": true}, {"formula": "V5Se8", "space_group": "C2/m", "share_of_atoms": 0.161, "formation_energy_eV_per_atom": -0.987, "structure_is_from": "the Materials Project"}, {"formula": "Tl3VSe4", "space_group": "I-43m", "share_of_atoms": 0.099, "formation_energy_eV_per_atom": -0.632, "structure_is_from": "the Materials Project"}], "energy_above_that_mixture_meV_per_atom": 106}, "notes_on_the_results": {"notes": ["The states at the Fermi level are averaged over about 0.1 eV. Its bands overlap so little that this average may be what gives it most of them, so they and the Sommerfeld coefficient are only rough.", "Through its 4 Se, Tl shares corners with 12 Ag and 4 V. Through its 4 Se, Ag shares edges with 2 V, and corners with 4 Tl and 8 Ag (Ag–Se–Ag 115°). Through its 4 Se, V shares edges with 6 Ag, and corners with 4 Tl.", "The formation energy is relative to hcp Tl, fcc Ag, bcc V and trigonal Se.", "The magnetic order is undecided, since the lowest states are too close to rank with confidence.", "In its magnetic order, a distortion strains the crystal by up to 2.0%, which is averaged out in the structure that is given.", "It has no gap, as the valence and conduction bands overlap, by at least 0.17 eV.", "With spin–orbit coupling it has no gap, as the valence and conduction bands overlap by at least 0.24 eV. Without it there is none, as they overlap by at least 0.17 eV. The two overlaps come from different k-points, so a change in them needn't all be the coupling's.", "Its bands, in r²SCAN+rVV10, touch or overlap only slightly, and that functional can close a real gap."], "on_the_method": {"known_error": "On compounds with a large volume per atom in our tests, it missed measured formation enthalpies by 0.06 eV per atom and volumes by 1.7% on average. Its competing phases and elements may have used any of our builds. Put on one zero, their energies agreed within 0.13 meV per atom in nine of ten, but about one magnetic run in fifty ended in another state."}}, "run_times": {"relaxation_and_ground_state": ["The learned potential PET-OMat, first guess at the structure, which DFT may not use (9 atoms): 12 s on 4 vCPUs (Intel Xeon).", "Our DFT code, r²SCAN+rVV10 single point, 8 runs (9 atoms): from 16 s (256 k-points, light settings) to 29 s (5×5×5 k-mesh, spin-polarised, light settings) on 4 vCPUs (Intel Xeon), summing to 3.2 min.", "Our DFT code, r²SCAN+rVV10 single point, 9 runs (spin-polarised): from 14 s (9 atoms, 500 k-points) to 4.3 min (36 atoms, 64 k-points, light settings) on 16 vCPUs (Intel Xeon), summing to 9.4 min.", "Our DFT code, r²SCAN+rVV10 relaxation, 2 runs (spin-polarised): 19 s (9 atoms, 256 k-points, 4 steps) and 63 s (18 atoms, 72 k-points, 5 steps) on 16 vCPUs (Intel Xeon).", "Our DFT code, r²SCAN+rVV10 single point (18 atoms, 128 k-points, spin-polarised, light settings): 29 s on 16 vCPUs (Intel Xeon).", "Our DFT code, r²SCAN+rVV10 single point with band energies, 2 runs (18 atoms, 216 k-points, spin-polarised): 86 s (bands at 18 k-points) and 2.0 min (bands at 70 k-points) on 16 vCPUs (Intel Xeon).", "Our DFT code, r²SCAN+rVV10 single point with density of states (18 atoms, 75 k-points, 600-point k-mesh for the density of states, spin-polarised): 89 s on 16 vCPUs (Intel Xeon).", "Our DFT code, r²SCAN+rVV10+SOC single point with density of states (18 atoms, 75 k-points, 600-point k-mesh for the density of states): 3.3 min on 16 vCPUs (Intel Xeon).", "Our DFT code, r²SCAN+rVV10+SOC single point with band energies (18 atoms, 75 k-points, bands at 10 k-points): 2.8 min on 16 vCPUs (Intel Xeon).", "Together these used 6.2 vCPU-hours."]}}